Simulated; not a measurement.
{"formula": "Sr(OH)2", "space_group": "Pnma", "property": "point defect", "of": {"defect": "Y on Sr's site"}, "method": {"name": "HSE06 supercell at one k-point, with the atoms held where r²SCAN left them after a search in PBEsol, and corrected for its size", "program": "VASP 6.6.1, with our DFT code for the band gap and the permittivities, and pydefect 0.10.1 for the correction"}, "notes": ["Charges from +1 to −1 were calculated, in a supercell of 80 atoms whose images lie 9.9 Å apart. There, at one mean-value k-point, away from Γ, VASP relaxed eleven defect structures with PBEsol, and then, with r²SCAN, the best at each charge that the defect held. A relaxation stops, often at its first step in the second functional, once it is predicted to gain under 4 meV more in the first or 8 meV in the second, and that gain is counted. One that runs out of steps may have up to 50 meV left. The size correction (after Kumagai and Oba) uses a static permittivity of 8.8 to 9.6 by axis.", "Only the nearest neighbours are listed, so longer bonds may be left out.", "The remaining notes are on the crystal's structure and ground state.", "The gap in r²SCAN is typically 20 to 30% too narrow, by our tests."], "caution": "Some of these results are doubtful; see the notes after them.", "values": {"host_band_gap_eV": 5.92, "stable_charges": [1, 0, -1], "transition_levels": [{"charges": "+1/0", "above_valence_band_eV": 5.75, "below_conduction_band_eV": 0.17}, {"charges": "0/-1", "above_valence_band_eV": 5.86, "below_conduction_band_eV": 0.06}]}, "structure": {"cell": {"a": 9.833, "b": 3.915, "c": 6.041}, "sites": [["Sr", "4c", 0.1602, 0.25, 0.102], ["O", "4c", 0.3737, 0.25, 0.8706], ["O", "4c", 0.3939, 0.25, 0.3473], ["H", "4c", 0.4093, 0.25, 0.1885], ["H", "4c", 0.4717, 0.25, 0.8718]], "relaxed_in": "r²SCAN", "starting_structure": "a calculated one from the Materials Project"}, "ground_state": {"method": "r²SCAN", "program": "our DFT code", "energy_above_hull_meV_per_atom": 0, "magnetic_order": "none"}, "notes_on_the_results": {"notes": ["VASP then ran HSE06 on three of the defect's structures and on the perfect cell, with the atoms held. Those are the states that were stable in r²SCAN or might become so, and the hybrid hasn't tested any other charge. The valence-band top is the perfect cell's highest level, moved by r²SCAN's step from its k-point to the true top, and the gap of 5.9 eV is HSE06's by our DFT code.", "As the Fermi level rises through the gap, the defect's charge goes from +1 to 0, then −1. (+1/0) lies 5.75 eV above the valence-band top and 0.17 eV below the conduction-band bottom. (0/−1) lies 5.86 eV above the valence-band top and 0.06 eV below the conduction-band bottom.", "Counting from the valence-band top, the study from r²SCAN's energies, in the same gap, has (+1/0) at 5.66 eV; (0/−1) at 5.74 eV.", "At a charge of +1, it has 7 O at 2.31 to 2.42 Å and 4 H at 2.48 to 2.73 Å, where Sr had 4 H at 2.50 to 2.86 Å and 7 O at 2.52 to 2.73 Å. At a charge of 0, with one unpaired electron and 70% of the atoms' spin on six O, it has 7 O at 2.27 to 2.43 Å and 4 H at 2.69 to 2.78 Å, where Sr had 4 H at 2.50 to 2.86 Å and 7 O at 2.52 to 2.73 Å. At a charge of −1, it has 7 O at 2.22 to 2.44 Å and 4 H at 2.67 to 2.79 Å, where Sr had 4 H at 2.50 to 2.86 Å and 7 O at 2.52 to 2.73 Å, and 5 H atoms have moved 0.6 to 0.7 Å off their sites.", "At a charge of +1, HSE06 leaves a force of 0.7 eV/Å, net of any in the perfect cell, on an atom, so that state might gain up to some tenths of an eV by relaxing.", "The charge 0 is stable by only 0.06 eV, which is within this method's error, so it may not be stable at all. The level (0/−1) lies so near the conduction-band bottom that the charge −1 may not be stable. HSE06 often makes so wide a gap too narrow, by a few tenths of an eV or, in the widest, by over 2 eV, so levels may lie further from one edge or both than is given, and one just inside the true gap may be missed.", "The remaining notes are on the crystal's structure and ground state.", "An estimate puts this formula's other structure higher. It rests on a stored DFT result in ABINIT's r²SCAN, shifted by a fit to the scale of our DFT code's r²SCAN. Only the shift depends on a structure that a learned potential relaxed."], "on_the_method": {"known_error": "Twenty donors' levels were 0.13 eV from measured ones on average, but the eight deeper than 0.1 eV were 0.3 off and the worst 1.2."}}, "run_times": {"this_property": ["Our DFT code, r²SCAN single point (20 atoms, 40 k-points): 6 s on 4 vCPUs (Intel Xeon).", "Our DFT code, HSE06 single point with band energies (20 atoms, 30 k-points, bands at 2 k-points): 36 s on 16 vCPUs (AMD EPYC).", "Our DFT code, r²SCAN single point with band energies (20 atoms, 96 k-points, bands at 4 k-points): 15 s on 4 vCPUs (Intel Xeon).", "Our DFT code, r²SCAN DFPT Γ-point phonons, permittivity and Born charges with their ground state (20 atoms, 40 k-points, further k-points of its own for the field's response): 32 s on 16 vCPUs (AMD EPYC).", "pydefect, finite-size charge corrections, 13 runs: 2 to 3 s each on 4 vCPUs (AMD EPYC), summing to 33 s.", "Its runs, timed or not, include those on the perfect crystal, and the semilocal search for the defect's structures."]}}